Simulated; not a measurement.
{"formula": "V2FeRuSb2", "space_group": "Pm", "property": "magnetic moments under pressure", "method": {"name": "r²SCAN, from cells of slightly less and more volume with the shape and atoms relaxed, at 0 K", "program": "dft", "known_error": "In our tests of r²SCAN on three strongly magnetic metals, the net moment's fall with pressure was within 12% of the measured one in two of them, but three times too small in YFe₂, and in 29 crystals whose d ln m/d ln V was 1 or more, another meta-GGA found no magnetic order in half, and typically differed by a factor of two in the rest."}, "notes": ["The values leave out spin–orbit coupling.", "The remaining notes are on the crystal's structure and ground state.", "r²SCAN puts the magnetic metals Cr, Fe and Co too low in energy beside many of their compounds, so one that has been made can seem unstable, most of all where that element is among its competing phases.", "r²SCAN can give a metal moments that are too large, or that the real one lacks, and can choose the wrong order."], "caution": "The crystal's structure or ground state is in some doubt; see the notes after the results.", "values": {"log_moment_slope_with_log_volume": 8.38, "hydrostatic_bulk_modulus_GPa": 116}, "structure": {"cell": {"a": 7.256, "b": 4.176, "c": 13.913, "beta": 99.91}, "sites": [["V", "1a", 0, 0, 0], ["V", "1a", 0.2454, 0, 0.7504], ["V", "1a", 0.493, 0, 0.5016], ["V", "1a", 0.746, 0, 0.2438], ["V", "1b", 0.001, 0.5, 0.5016], ["V", "1b", 0.2445, 0.5, 0.2443], ["V", "1b", 0.4981, 0.5, 0.002], ["V", "1b", 0.7521, 0.5, 0.7524], ["Fe", "1a", 0.1847, 0, 0.5634], ["Fe", "1a", 0.6846, 0, 0.0629], ["Fe", "1a", 0.9375, 0, 0.8134], ["Fe", "1b", 0.1855, 0.5, 0.0612], ["Ru", "1a", 0.4313, 0, 0.3089], ["Ru", "1b", 0.4347, 0.5, 0.8128], ["Ru", "1b", 0.6845, 0.5, 0.5643], ["Ru", "1b", 0.9348, 0.5, 0.3087], ["Sb", "1a", 0.1233, 0, 0.3799], ["Sb", "1a", 0.3705, 0, 0.1191], ["Sb", "1a", 0.6329, 0, 0.8785], ["Sb", "1a", 0.8825, 0, 0.6292], ["Sb", "1b", 0.1164, 0.5, 0.8764], ["Sb", "1b", 0.363, 0.5, 0.623], ["Sb", "1b", 0.6225, 0.5, 0.375], ["Sb", "1b", 0.8714, 0.5, 0.1188]], "relaxed_in": "r²SCAN", "starting_structure": "a calculated one from the Open Quantum Materials Database"}, "ground_state": {"method": "r²SCAN", "program": "dft", "energy_above_hull_meV_per_atom": 57, "magnetic_order": "antiferromagnetic"}, "notes_on_the_results": {"notes": ["With 2% less and more volume (steps of 0.02 in ln V), and the shape and atoms relaxed, in the same magnetic order, the pressure changes by +2.45 and −2.19 GPa, which is a bulk modulus of 116 GPa. Each 1% of volume changes a by 0.34%, b by 0.32% and c by 0.35%, and the angles too.", "The integral of the spin density's size, which is 0.66 μB per atom, changes by −17.68% when squeezed and by +15.85% when stretched, so d ln m/d ln V is 8.38.", "The remaining notes are on the crystal's structure and ground state.", "The ground state's bands, in r²SCAN, touch or overlap only slightly, and that functional can close a real gap."]}, "run_times": {"this_property": ["r²SCAN relaxation in a fixed cell, 7 runs (48 atoms, 120 k-points, spin-polarised): from 6.2 min (3 steps) to 31 min (5 steps) on 16 vCPUs (Intel Xeon), summing to 97 min."]}}